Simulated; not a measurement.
{"material": "Fe(110) on Pd₂Si(0001) (Fe₂P structure)", "family": "metal films on silicides and a germanide", "design": {"metal": "Fe(110)", "substrate": "Pd2Si(0001)"}, "interface": "Fe(110) on Pd₂Si(0001) (Fe₂P structure)", "metal_structure": "bcc", "model": "A clean film on a clean face, at 0 K. It is strained to a common cell with at least six of its atoms to a layer, and never to a smaller one or a multiple of that, even where the two lattices match, so it usually meets the face at many different sites. The work of adhesion is the work to part them, or twice the metal's surface energy if that is less. The contact angle follows from it by the Young–Dupré equation.", "method": "r²SCAN+rVV10 with PAW at 450 eV, in the DFT code. The learned potential PET-MAD searched for the face's reconstruction and the film's placing, and DFT relaxed the lowest that it found, with the ceramic's lower half held and the film's outer layers rigid. There is no dipole correction. Each material's crystal and surface energy, and an insulator's band edges, were calculated once beforehand, and aren't among this design's timed runs.", "check_against_measurements": {"summary": "No measurement of wetting was found for these crystals, so the values are unchecked. On insulating oxides and halides, the same method's changes were 0.73 J/m² off, against 0.84 for predicting none.", "properties": {}}, "warnings": ["PET-MAD has no spin and distorts iron films, so this placing is little better than random. A defect left in the film can lower the work by about 0.25 J/m².", "The pair was screened for reactions by a potential with no spin, which can miss this metal's."], "work_of_adhesion_J_per_m2": 3.5, "work_to_part_J_per_m2": 3.5, "work_to_part_before_sides_relax_J_per_m2": 3.7, "work_to_part_by_PET_MAD_J_per_m2": 3.33, "given_back_as_sides_relax_J_per_m2": {"film": 0.07, "ceramic": 0.13}, "contact_angle_degrees": 77, "metal_surface_energy_J_per_m2": 2.84, "ceramic_surface_energy_mean_of_both_faces_J_per_m2": 1.91, "first_layer_above_highest_ceramic_atom_angstrom": 1.96, "first_layer_to_nearest_ceramic_atom": {"Fe–Pd": {"least_angstrom": 2.41, "mean_angstrom": 2.6, "film_atoms": 18, "film_atoms_near_the_least": 16, "near_means_within_angstrom": 0.35}, "Fe–Si": {"least_angstrom": 2.35, "mean_angstrom": 3.02, "film_atoms": 18, "film_atoms_near_the_least": 6, "near_means_within_angstrom": 0.35}}, "in_the_top_angstrom_of_a_cell_of_the_bare_face": "1 Si and 3 Pd", "area_angstrom2": 108.4, "film_principal_strains": [0.0529, -0.0071], "angle_as_laid_between_film_shortest_in_plane_bond_and_face_shortest_repeat_degrees": 13.9, "k_mesh": [4, 2, 1], "crystals": ["Pd₂Si is indexed in P-62m, with a = 6.460 Å, c = 3.479 Å, as DFT relaxed it. It started from the Crystallography Open Database's entry 9017376, which PET-MAD relaxed first."], "structure_relaxed_by_PET_MAD": {"cell_angstrom": [[-3.23, 5.595, 0.0], [-12.92, -11.189, 0.0], [0.0, 0.0, 27.293]], "elements": ["Pd", "Pd", "Pd", "Pd", "Pd", "Pd", "Pd", "Pd", "Pd", "Si", "Si", "Si", "Si", "Si", "Si", "Pd", "Pd", "Pd", "Pd", "Pd", "Pd", "Pd", "Pd", "Pd", "Si", "Si", "Si", "Pd", "Pd", "Pd", "Pd", "Pd", "Pd", "Pd", "Pd", "Pd", "Si", "Si", "Si", "Si", "Si", "Si", "Pd", "Pd", "Pd", "Pd", "Pd", "Pd", "Pd", "Pd", "Pd", "Si", "Si", "Si", "Pd", "Pd", "Pd", "Pd", "Pd", "Pd", "Pd", "Pd", "Pd", "Si", "Si", "Si", "Si", "Si", "Si", "Pd", "Pd", "Pd", "Pd", "Pd", "Pd", "Pd", "Pd", "Pd", "Si", "Si", "Si", "Fe", "Fe", "Fe", "Fe", "Fe", "Fe", "Fe", "Fe", "Fe", "Fe", "Fe", "Fe", "Fe", "Fe", "Fe", "Fe", "Fe", "Fe", "Fe", "Fe", "Fe", "Fe", "Fe", "Fe", "Fe", "Fe", "Fe", "Fe", "Fe", "Fe", "Fe", "Fe", "Fe", "Fe", "Fe", "Fe", "Fe", "Fe", "Fe", "Fe", "Fe", "Fe", "Fe", "Fe", "Fe", "Fe", "Fe", "Fe", "Fe", "Fe", "Fe", "Fe", "Fe", "Fe", "Fe", "Fe", "Fe", "Fe", "Fe", "Fe", "Fe", "Fe", "Fe", "Fe", "Fe", "Fe", "Fe", "Fe", "Fe", "Fe", "Fe", "Fe"], "positions_angstrom": [[-11.467, -5.594, 5.5], [-1.777, 0.001, 5.5], [-8.237, 0.001, 5.5], [-12.033, -9.653, 5.502], [-5.573, 1.537, 5.502], [-8.803, -4.058, 5.502], [-8.804, -7.134, 5.5], [-2.344, 4.056, 5.5], [-5.574, -1.539, 5.5], [-12.921, -7.461, 5.772], [-3.231, -1.866, 5.772], [-9.691, -1.866, 5.772], [-12.923, -3.73, 5.774], [-3.232, 1.864, 5.774], [-6.462, -3.73, 5.774], [-13.637, -5.597, 7.216], [-3.946, -0.002, 7.216], [-7.177, -5.597, 7.216], [-10.949, -7.772, 7.216], [-4.488, 3.417, 7.216], [-7.719, -2.178, 7.216], [-10.95, -3.418, 7.217], [-1.259, 2.177, 7.217], [-4.489, -3.418, 7.217], [-9.691, -5.596, 7.144], [-0.001, -0.001, 7.144], [-6.461, -0.001, 7.144], [-11.4, -5.595, 8.963], [-1.71, 0.0, 8.963], [-8.17, -0.0, 8.963], [-12.066, -9.709, 8.963], [-5.605, 1.481, 8.963], [-8.835, -4.114, 8.963], [-8.835, -7.076, 8.963], [-2.375, 4.114, 8.963], [-5.605, -1.481, 8.963], [-12.92, -7.46, 8.963], [-3.23, -1.865, 8.963], [-9.69, -1.865, 8.963], [-12.92, -3.73, 8.963], [-3.23, 1.865, 8.963], [-6.46, -3.73, 8.963], [-13.565, -5.616, 10.693], [-3.935, -0.076, 10.725], [-7.157, -5.674, 10.721], [-10.97, -7.738, 10.712], [-4.533, 3.386, 10.674], [-7.901, -2.188, 10.751], [-10.848, -3.32, 10.701], [-1.199, 2.226, 10.718], [-4.543, -3.39, 10.709], [-9.664, -5.604, 10.774], [0.05, 0.061, 10.715], [-6.556, -0.064, 10.745], [-11.382, -5.361, 12.502], [-1.664, 0.037, 12.404], [-8.285, 0.058, 12.561], [-11.884, -9.687, 12.527], [-5.61, 1.423, 12.349], [-8.783, -4.262, 12.605], [-8.852, -7.177, 12.555], [-15.365, -7.076, 12.34], [-5.801, -1.578, 12.514], [-12.837, -7.441, 12.318], [-3.265, -1.856, 12.346], [-9.751, -1.924, 12.503], [-12.85, -3.708, 13.545], [-3.237, 1.859, 12.613], [-6.538, -3.814, 13.4], [-13.606, -5.94, 14.018], [-3.92, -0.076, 13.997], [-7.238, -5.906, 14.544], [-11.08, -7.465, 14.158], [-4.569, 3.403, 14.03], [-8.079, -2.17, 14.218], [-10.663, -3.252, 14.582], [-1.208, 2.284, 14.001], [-4.288, -3.262, 14.062], [-9.694, -5.5, 14.665], [-3.204, 5.606, 14.298], [-6.436, 0.024, 14.293], [-7.024, -1.349, 16.207], [-9.803, 1.871, 15.913], [-9.627, -1.639, 16.657], [-9.262, -4.123, 16.685], [-12.162, -0.97, 16.607], [-12.844, -3.417, 15.97], [-12.186, -5.834, 16.099], [-15.153, -2.754, 16.225], [-14.556, -5.111, 16.22], [-14.08, -7.474, 16.191], [-16.896, -4.398, 16.234], [-16.486, -6.837, 16.221], [-16.108, -9.278, 16.043], [-18.851, -6.176, 16.162], [-18.594, -8.617, 16.17], [-18.057, -11.008, 16.252], [-20.891, -7.765, 16.248], [-7.531, 0.962, 16.198], [-5.806, -1.205, 18.048], [-8.702, 1.914, 17.963], [-8.25, -0.492, 17.939], [-7.752, -2.932, 17.845], [-10.608, 0.309, 17.775], [-11.118, -2.948, 17.768], [-10.6, -5.355, 17.893], [-13.456, -2.259, 17.903], [-12.945, -4.624, 17.942], [-12.588, -7.056, 17.983], [-15.456, -3.956, 18.047], [-15.032, -6.392, 18.017], [-14.712, -8.862, 17.966], [-17.492, -5.741, 17.994], [-17.114, -8.233, 17.959], [-16.602, -10.588, 17.96], [-19.499, -7.47, 17.981], [-19.149, -9.94, 18.016], [-7.519, -1.76, 19.775], [-10.39, 1.348, 19.775], [-10.031, -1.138, 19.775], [-9.672, -3.625, 19.775], [-12.544, -0.517, 19.775], [-12.185, -3.003, 19.775], [-11.826, -5.49, 19.775], [-14.697, -2.382, 19.775], [-14.338, -4.868, 19.775], [-13.979, -7.355, 19.775], [-16.851, -4.247, 19.775], [-16.492, -6.733, 19.775], [-16.133, -9.22, 19.775], [-19.004, -6.112, 19.775], [-18.645, -8.598, 19.775], [-18.286, -11.085, 19.775], [-21.157, -7.976, 19.775], [-7.878, 0.726, 19.775], [-6.442, -0.828, 21.793], [-9.314, 2.281, 21.793], [-8.955, -0.206, 21.793], [-8.596, -2.692, 21.793], [-11.467, 0.416, 21.793], [-11.108, -2.071, 21.793], [-10.749, -4.557, 21.793], [-13.62, -1.449, 21.793], [-13.262, -3.936, 21.793], [-12.903, -6.422, 21.793], [-15.774, -3.314, 21.793], [-15.415, -5.801, 21.793], [-15.056, -8.287, 21.793], [-17.927, -5.179, 21.793], [-17.568, -7.666, 21.793], [-17.209, -10.152, 21.793], [-20.081, -7.044, 21.793], [-19.722, -9.53, 21.793]]}, "structure_relaxed_by_DFT": {"cell_angstrom": [[-3.23, 5.595, 0.0], [-12.92, -11.189, 0.0], [0.0, 0.0, 27.293]], "elements": ["Pd", "Pd", "Pd", "Pd", "Pd", "Pd", "Pd", "Pd", "Pd", "Si", "Si", "Si", "Si", "Si", "Si", "Pd", "Pd", "Pd", "Pd", "Pd", "Pd", "Pd", "Pd", "Pd", "Si", "Si", "Si", "Pd", "Pd", "Pd", "Pd", "Pd", "Pd", "Pd", "Pd", "Pd", "Si", "Si", "Si", "Si", "Si", "Si", "Pd", "Pd", "Pd", "Pd", "Pd", "Pd", "Pd", "Pd", "Pd", "Si", "Si", "Si", "Pd", "Pd", "Pd", "Pd", "Pd", "Pd", "Pd", "Pd", "Pd", "Si", "Si", "Si", "Si", "Si", "Si", "Pd", "Pd", "Pd", "Pd", "Pd", "Pd", "Pd", "Pd", "Pd", "Si", "Si", "Si", "Fe", "Fe", "Fe", "Fe", "Fe", "Fe", "Fe", "Fe", "Fe", "Fe", "Fe", "Fe", "Fe", "Fe", "Fe", "Fe", "Fe", "Fe", "Fe", "Fe", "Fe", "Fe", "Fe", "Fe", "Fe", "Fe", "Fe", "Fe", "Fe", "Fe", "Fe", "Fe", "Fe", "Fe", "Fe", "Fe", "Fe", "Fe", "Fe", "Fe", "Fe", "Fe", "Fe", "Fe", "Fe", "Fe", "Fe", "Fe", "Fe", "Fe", "Fe", "Fe", "Fe", "Fe", "Fe", "Fe", "Fe", "Fe", "Fe", "Fe", "Fe", "Fe", "Fe", "Fe", "Fe", "Fe", "Fe", "Fe", "Fe", "Fe", "Fe", "Fe"], "positions_angstrom": [[-11.467, -5.594, 5.5], [-1.777, 0.001, 5.5], [-8.237, 0.001, 5.5], [-12.033, -9.653, 5.502], [-5.573, 1.537, 5.502], [-8.803, -4.058, 5.502], [-8.804, -7.134, 5.5], [-2.344, 4.056, 5.5], [-5.574, -1.539, 5.5], [-12.921, -7.461, 5.772], [-3.231, -1.866, 5.772], [-9.691, -1.866, 5.772], [-12.923, -3.73, 5.774], [-3.232, 1.864, 5.774], [-6.462, -3.73, 5.774], [-13.637, -5.597, 7.216], [-3.946, -0.002, 7.216], [-7.177, -5.597, 7.216], [-10.949, -7.772, 7.216], [-4.488, 3.417, 7.216], [-7.719, -2.178, 7.216], [-10.95, -3.418, 7.217], [-1.259, 2.177, 7.217], [-4.489, -3.418, 7.217], [-9.691, -5.596, 7.144], [-0.001, -0.001, 7.144], [-6.461, -0.001, 7.144], [-11.4, -5.595, 8.963], [-1.71, 0.0, 8.963], [-8.17, 0.0, 8.963], [-12.066, -9.709, 8.963], [-5.605, 1.481, 8.963], [-8.835, -4.114, 8.963], [-8.835, -7.076, 8.963], [-2.375, 4.114, 8.963], [-5.605, -1.481, 8.963], [-12.92, -7.46, 8.963], [-3.23, -1.865, 8.963], [-9.69, -1.865, 8.963], [-12.92, -3.73, 8.963], [-3.23, 1.865, 8.963], [-6.46, -3.73, 8.963], [-13.6, -5.664, 10.669], [-3.908, -0.108, 10.731], [-7.15, -5.653, 10.662], [-11.092, -7.75, 10.686], [-4.507, 3.391, 10.697], [-7.794, -2.156, 10.678], [-10.905, -3.343, 10.631], [-1.206, 2.209, 10.743], [-4.44, -3.34, 10.693], [-9.707, -5.6, 10.687], [0.029, 0.023, 10.725], [-6.483, -0.019, 10.72], [-11.422, -5.431, 12.392], [-1.67, 0.004, 12.463], [-8.222, 0.085, 12.456], [-11.924, -9.739, 12.539], [-5.553, 1.416, 12.391], [-8.778, -4.14, 12.362], [-8.938, -7.149, 12.355], [-15.331, -7.078, 12.42], [-5.709, -1.562, 12.478], [-12.884, -7.479, 12.352], [-3.221, -1.88, 12.398], [-9.734, -1.842, 12.244], [-12.896, -3.728, 13.282], [-3.206, 1.845, 12.581], [-6.492, -3.742, 13.104], [-13.516, -5.928, 14.141], [-3.958, -0.114, 14.118], [-7.31, -5.81, 14.115], [-11.06, -7.553, 14.131], [-4.521, 3.38, 14.144], [-8.024, -2.119, 14.101], [-10.713, -3.159, 14.134], [-1.211, 2.211, 14.107], [-4.266, -3.346, 14.113], [-9.772, -5.441, 14.208], [-3.174, 5.566, 14.319], [-6.453, -0.063, 14.285], [-7.346, -1.865, 16.401], [-10.204, 1.212, 16.212], [-9.886, -1.444, 16.247], [-9.468, -3.919, 16.263], [-12.377, -0.806, 16.265], [-12.198, -3.268, 16.213], [-11.682, -5.687, 16.163], [-14.738, -2.612, 16.408], [-14.35, -5.02, 16.317], [-13.926, -7.527, 16.256], [-16.808, -4.492, 16.36], [-16.365, -6.95, 16.328], [-16.044, -9.453, 16.137], [-18.847, -6.347, 16.239], [-18.572, -8.848, 16.215], [-18.193, -11.253, 16.37], [-21.069, -8.082, 16.314], [-7.786, 0.55, 16.261], [-6.326, -1.016, 18.336], [-9.213, 2.069, 18.271], [-8.841, -0.427, 18.259], [-8.488, -2.928, 18.275], [-11.333, 0.176, 18.24], [-11.0, -2.331, 18.234], [-10.653, -4.8, 18.233], [-13.516, -1.671, 18.27], [-13.17, -4.15, 18.269], [-12.808, -6.622, 18.238], [-15.709, -3.54, 18.329], [-15.322, -6.029, 18.305], [-14.972, -8.526, 18.242], [-17.834, -5.426, 18.295], [-17.465, -7.902, 18.249], [-17.078, -10.353, 18.257], [-19.961, -7.243, 18.276], [-19.618, -9.721, 18.266], [-7.411, -1.989, 20.263], [-10.282, 1.119, 20.263], [-9.924, -1.368, 20.263], [-9.565, -3.854, 20.263], [-12.436, -0.746, 20.263], [-12.077, -3.233, 20.263], [-11.718, -5.719, 20.263], [-14.589, -2.611, 20.263], [-14.23, -5.098, 20.263], [-13.872, -7.584, 20.263], [-16.743, -4.476, 20.263], [-16.384, -6.962, 20.263], [-16.025, -9.449, 20.263], [-18.896, -6.341, 20.263], [-18.537, -8.827, 20.263], [-18.178, -11.314, 20.263], [-21.05, -8.206, 20.263], [-7.77, 0.497, 20.263], [-6.335, -1.057, 22.282], [-9.206, 2.051, 22.282], [-8.847, -0.435, 22.282], [-8.488, -2.922, 22.282], [-11.359, 0.186, 22.282], [-11.0, -2.3, 22.282], [-10.641, -4.787, 22.282], [-13.513, -1.678, 22.282], [-13.154, -4.165, 22.282], [-12.795, -6.652, 22.282], [-15.666, -3.543, 22.282], [-15.307, -6.03, 22.282], [-14.948, -8.516, 22.282], [-17.819, -5.408, 22.282], [-17.46, -7.895, 22.282], [-17.102, -10.381, 22.282], [-19.973, -7.273, 22.282], [-19.614, -9.76, 22.282]]}, "run_times": ["search of a film's placings with PET-MAD (153 atoms): 231 s on 16 vCPUs (AMD EPYC).", "r²SCAN+rVV10 relaxation of a slab, 2 runs (153 atoms): 583 to 5,135 s each on 60 vCPUs (AMD EPYC, Intel Xeon).", "r²SCAN+rVV10 relaxation of a slab, 5 runs (72 to 81 atoms): 268 to 2,809 s each on 16 vCPUs (AMD EPYC, Intel Xeon)."]}